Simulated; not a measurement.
{"formula": "NbSeI", "space_group": "R3m", "property": "Bader charges", "method": {"name": "r²SCAN+rVV10, with Bader's analysis of the density", "program": "our DFT code", "known_error": "In our tests on over 100 crystals, our DFT code's and VASP's mean charges of an element differed by 0.01 e in the median, and by about 0.3 e at most, in perchlorates, where our DFT code's match a calculation with all the electrons."}, "notes": ["Sites are numbered by element in the order of the structure's list, and are given only where an element's atoms differ by 0.05 e or more.", "A Bader charge is not an oxidation state: in a salt it's usually smaller, and in an alloy it also counts how the atoms share the space.", "Our own script averages the atoms' charges, and gives any maximum of the density on a bond between two like atoms of a non-metal or metalloid to those atoms.", "The values leave out spin–orbit coupling.", "The remaining notes are on the crystal's structure and ground state.", "Without a U, the gap in r²SCAN+rVV10 of a compound with moments on an open d shell can be several times too narrow.", "r²SCAN+rVV10 can choose the wrong magnetic order, or give one to a crystal that really has none."], "caution": "The crystal's structure or ground state is in some doubt; see the notes after the results.", "structure": {"cell": {"a": 7.74, "c": 18.4}, "sites": [["Nb", "3a", 0, 0, 0], ["Nb", "9b", 0.1348, 0.8652, 0.8785], ["Se", "3a", 0, 0, 0.7804], ["Se", "9b", 0.1548, 0.8452, 0.6165], ["I", "3a", 0, 0, 0.2848], ["I", "9b", 0.1626, 0.8374, 0.1165]], "relaxed_in": "r²SCAN+rVV10", "starting_structure": "a measured one from the Crystallography Open Database"}, "values": {"mean_charges_e": {"Nb": 1.32, "Se": -0.81, "I": -0.51}, "charges_of_unlike_sites_e": {"Nb1": 1.19, "Nb2": 1.36}, "mean_basin_volumes_Å3": {"Nb": 14.9, "Se": 28.6, "I": 36.0}}, "ground_state": {"method": "r²SCAN+rVV10", "program": "our DFT code", "energy_above_hull_meV_per_atom": 0, "magnetic_order": "ferromagnetic", "kind_of_order_is_decided_in_this_method": false}, "notes_on_the_results": {"notes": ["The remaining notes are on the crystal's structure and ground state.", "The crystal's relaxation began in space group F-43m with 12 atoms in the primitive cell, and didn't keep that symmetry.", "The magnetic order is undecided, since the lowest states are too close to rank with confidence."]}, "run_times": {"this_property": ["Our DFT code, r²SCAN+rVV10 single point with Bader charges (12 atoms, 5×5×5 k-mesh, spin-polarised): 38 s on 16 vCPUs (AMD EPYC)."]}}